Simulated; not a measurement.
{"material": "amorphous Si₂N₂O", "defect": "N vacancy", "method": "These results are calculated by density functional theory, in the hybrid HSE06 unless a key names another functional. The film is modelled by 6 periodic cells, with no surface, which were chosen from 32 for a low energy, a wide gap and few dangling bonds. First the learned potential PET-MAD-S 1.6 quenched 1 from the melt at about 60 K/ps, with springs to keep hot anions from pairing; learned NEP potentials quenched 5 from the melt at about 4 K/ps and a chosen density, with springs against gas molecules, and the learned PET-MAD-S 1.6 annealed those. r²SCAN then aged each by keeping whichever of over 100 local disturbances lowered it, and r²SCAN+rVV10 relaxed it to zero stress. Plain r²SCAN then relaxed its atoms once more. Each site is a random N atom of a cell. The film only relaxes about the defect, and isn't melted or annealed with it. The search can move the defect by a bond or more, and to another place at each charge. Our plane-wave PAW DFT code relaxed each charge at fixed volume and spin, first in r²SCAN (500 eV) from distorted starts and from the neighbouring charges' structures, and then in HSE06 (450 eV) from the best of those, at the k-point (¼, ¼, ¼), with Γ too for the band edges. Spin–orbit coupling and zero-point motion are left out. Charged cells have Kumagai and Oba's correction, and vertical levels that of Gake et al., both in our own code, with the film's dielectric constants from perturbation theory in r²SCAN, at Γ in one to three of its cells. A carrier that is trapped away from the defect gets a point charge of its own, even in a neutral cell. Where such a neutral has one pair and no spin, the defect's point charge is shifted by the dipole of the ions' moves. With a distant carrier the correction is rough, and can be off by more than the error stated below.", "known_error": "In our tests, mostly on vacancies, H and main-group guests in oxides and nitrides, a site's thermodynamic level in HSE06 moved by 0.05 eV in VASP at the same structures (root mean square), by 0.2 in a cell four times as large, and by 0.2 with 60% more starts, which moved a mean of six sites by 0.1. Most hardly moved, and a few by 1 eV or more. Those starts moved HSE06's vertical levels by 0.4 eV, and formation energies in both HSE06 and r²SCAN by 0.2, apart from two sites in Si₃N₄. Where we compared them, HSE06's gaps of such cells lay from about 1.5 eV under measured ones (SiO₂ and AlN) to about 1 over (Nb₂O₅), so whether a level near an edge is in a real film's gap isn't settled.", "check_against_measurements": "We found no measured level of an identified defect in an amorphous nitride. In HSE06, eleven vertical levels in amorphous oxides were 0.9 eV from measured absorption, photoemission and detrapping energies (root mean square), which misses our bar of 0.6, though an absorption also has the attraction that these leave out. The error in a change was 1.2 eV, against 2.1 for predicting none. HSE06's thermodynamic levels in two silicate glasses failed against redox potentials in melts: under 80% of pairs were in order, and changes were worse than predicting none. A melt compensates each charge and these cells don't, and the errors follow the defect's charge, by about 1 eV for each unit.", "warnings": ["Some of these results are doubtful; see the notes after them."], "definitions": "A level is the Fermi level at which two relaxed charges are equal in energy, whatever barrier lies between them. A vertical level keeps the atoms of its first charge, and has no attraction between electron and hole. Each method's edges are its own highest filled and lowest empty levels of the same cell with nothing added. They can be tail states, and they and the film's own traps can lie on the miscoordinated atoms that a fast quench leaves. U is the level at which a charge gains an electron less that at which it loses one. It is given only at sites where every carrier is on or beside the defect, so its mean needn't be the difference of the mean levels. A carrier counts as spread if under about half of it lies in a sphere of 15 atoms' volume. So small a cell can't hold a shallow, hydrogen-like state. A state with no unpaired electron is spin-restricted. Each method has its own state of each charge, which is the lowest that it found before any correction, except that one with a spread carrier has to be 0.7 eV lower to count, and one with a carrier trapped elsewhere 0.5 eV. Charges that weren't tried can be lower, as the film itself can trap further carriers. A bond is any contact within 0.45 Å of the covalent radii's sum that no third atom bridges at over 80°. But two cations, or two anions, that have two N or O neighbours in common count as bonded only if they share a filled orbital near the gap. Formation energies have the Fermi level at the method's own valence edge, and exchange atoms with N₂ molecules. They leave out what the glass itself gained, where undoing the defect shows a gain. That as first relaxed is of the vacancy where it was made, with no search.", "charges_tried": ["+2", "+1", "0", "−1"], "charges_left_out_as_too_large_for_the_cell": ["+3"], "sites": 12, "levels": [{"charges": "+2/+1", "above_valence_edge_in_hse06_ev": null, "below_conduction_edge_in_hse06_ev": null, "above_valence_edge_by_site_in_hse06_ev": [-0.44, 0.02, -0.15, -0.07, 0.28, 1.09, -0.12, -0.62, -0.88, 0.35, null, 1.64], "above_valence_edge_where_all_carriers_are_on_or_beside_the_defect_in_hse06_ev": null, "above_valence_edge_in_r2scan_ev": null, "notes_on_hse06": ["At 6 of the 12 sites it lies below the valence edge, so charge +2 is at best metastable.", "At 4 of the 12 sites a carrier lies mainly on the film's atoms beyond the defect's first neighbours at charge +2, in a trap that the film has anyway or that the defect made, or the defect has moved.", "At 1 of the 12 sites there is no value, as our model of point charges can't reliably place the carriers of charge +2."]}, {"charges": "+1/0", "above_valence_edge_in_hse06_ev": {"mean": 2.72, "standard_deviation": 0.47, "sites": 12}, "below_conduction_edge_in_hse06_ev": {"mean": 1.96, "standard_deviation": 0.45, "sites": 12}, "above_valence_edge_by_site_in_hse06_ev": [3.09, 3.01, 2.01, 3.7, 2.83, 2.12, 2.84, 2.24, 3.03, 2.54, 2.71, 2.57], "above_valence_edge_where_all_carriers_are_on_or_beside_the_defect_in_hse06_ev": {"mean": 2.7, "standard_deviation": 0.48, "sites": 11}, "above_valence_edge_in_r2scan_ev": {"mean": 1.96, "standard_deviation": 0.39, "sites": 12}, "notes_on_hse06": ["At 1 of the 12 sites a carrier lies mainly on the film's atoms beyond the defect's first neighbours at charge 0, in a trap that the film has anyway or that the defect made, or the defect has moved."]}, {"charges": "0/−1", "above_valence_edge_in_hse06_ev": {"mean": 3.02, "standard_deviation": 0.61, "sites": 12}, "below_conduction_edge_in_hse06_ev": {"mean": 1.66, "standard_deviation": 0.55, "sites": 12}, "above_valence_edge_by_site_in_hse06_ev": [3.33, 3.49, 2.34, 3.41, 3.2, 1.58, 3.67, 2.48, 3.2, 2.88, 3.58, 3.07], "above_valence_edge_where_all_carriers_are_on_or_beside_the_defect_in_hse06_ev": {"mean": 3.0, "standard_deviation": 0.64, "sites": 11}, "above_valence_edge_in_r2scan_ev": {"mean": 2.48, "standard_deviation": 0.64, "sites": 12}, "notes_on_hse06": ["At 1 of the 12 sites a carrier lies mainly on the film's atoms beyond the defect's first neighbours at charge 0, in a trap that the film has anyway or that the defect made, or the defect has moved."]}, {"charges": "+1/−1", "above_valence_edge_in_hse06_ev": {"mean": 2.87, "standard_deviation": 0.51, "sites": 12}, "below_conduction_edge_in_hse06_ev": {"mean": 1.81, "standard_deviation": 0.46, "sites": 12}, "above_valence_edge_by_site_in_hse06_ev": [3.21, 3.25, 2.18, 3.55, 3.02, 1.85, 3.25, 2.36, 3.12, 2.71, 3.14, 2.82], "above_valence_edge_in_r2scan_ev": {"mean": 2.22, "standard_deviation": 0.5, "sites": 12}}], "vertical_levels": [{"from_charge": "+2", "to_charge": "+1", "above_valence_edge_in_hse06_ev": null, "below_conduction_edge_in_hse06_ev": null, "above_valence_edge_by_site_in_hse06_ev": [2.01, null, null, 3.47, 2.7, null, null, 1.16, 0.74, 1.7, null, 3.08], "notes_on_hse06": ["At 5 of the 12 sites there is no value, as a carrier lay away from the defect, the orbital nearest the gap wasn't the defect's, the changed state wasn't found on it, a calculation failed, or a relaxed state is in doubt. Any mean leaves such sites out."]}, {"from_charge": "+1", "to_charge": "+2", "above_valence_edge_in_hse06_ev": {"mean": -1.65, "standard_deviation": 0.32, "sites": 2}, "below_conduction_edge_in_hse06_ev": {"mean": 6.12, "standard_deviation": 0.02, "sites": 2}, "above_valence_edge_by_site_in_hse06_ev": [null, null, null, null, -1.42, null, null, null, -1.88, null, null, null], "notes_on_hse06": ["At 10 of the 12 sites there is no value, as a carrier lay away from the defect, the orbital nearest the gap wasn't the defect's, the changed state wasn't found on it, a calculation failed, or a relaxed state is in doubt. Any mean leaves such sites out.", "At 2 of the 12 sites it lies within the valence band."]}, {"from_charge": "+1", "to_charge": "0", "above_valence_edge_in_hse06_ev": {"mean": 4.27, "standard_deviation": 0.44, "sites": 8}, "below_conduction_edge_in_hse06_ev": {"mean": 0.43, "standard_deviation": 0.37, "sites": 8}, "above_valence_edge_by_site_in_hse06_ev": [4.99, null, 4.18, 4.81, 3.75, 3.87, null, 4.32, null, 4.25, 4.0, null], "notes_on_hse06": ["At 4 of the 12 sites there is no value, as a carrier lay away from the defect, the orbital nearest the gap wasn't the defect's, the changed state wasn't found on it, or a calculation failed. Any mean leaves such sites out.", "At 1 of the 12 sites it lies within the conduction band."]}, {"from_charge": "0", "to_charge": "+1", "above_valence_edge_in_hse06_ev": {"mean": 1.14, "standard_deviation": 0.53, "sites": 11}, "below_conduction_edge_in_hse06_ev": {"mean": 3.58, "standard_deviation": 0.49, "sites": 11}, "above_valence_edge_by_site_in_hse06_ev": [1.21, 0.83, 0.41, 2.2, 1.88, 0.81, 0.92, 0.79, null, 1.29, 1.4, 0.83], "notes_on_hse06": ["At 1 of the 12 sites there is no value, as a carrier lay away from the defect, the orbital nearest the gap wasn't the defect's, the changed state wasn't found on it, or a calculation failed. Any mean leaves such sites out."]}, {"from_charge": "0", "to_charge": "−1", "above_valence_edge_in_hse06_ev": {"mean": 4.41, "standard_deviation": 0.53, "sites": 11}, "below_conduction_edge_in_hse06_ev": {"mean": 0.32, "standard_deviation": 0.41, "sites": 11}, "above_valence_edge_by_site_in_hse06_ev": [4.54, 4.97, 3.4, 4.86, 4.84, 4.04, 4.91, 3.74, null, 4.5, 4.64, 4.06], "notes_on_hse06": ["At 3 of the 12 sites it lies within the conduction band.", "At 1 of the 12 sites there is no value, as a carrier lay away from the defect, the orbital nearest the gap wasn't the defect's, the changed state wasn't found on it, or a calculation failed. Any mean leaves such sites out."]}, {"from_charge": "−1", "to_charge": "0", "above_valence_edge_in_hse06_ev": {"mean": 1.47, "standard_deviation": 0.68, "sites": 10}, "below_conduction_edge_in_hse06_ev": {"mean": 3.21, "standard_deviation": 0.61, "sites": 10}, "above_valence_edge_by_site_in_hse06_ev": [2.11, 1.58, 1.29, 1.25, null, 0.32, 2.48, 1.46, 1.51, null, 0.54, 2.11], "notes_on_hse06": ["At 2 of the 12 sites there is no value, as a carrier lay away from the defect, the orbital nearest the gap wasn't the defect's, the changed state wasn't found on it, or a calculation failed. Any mean leaves such sites out."]}], "u_by_charge_in_hse06_ev": {"+1": null, "0": {"mean": 0.31, "standard_deviation": 0.42, "sites": 11}}, "neutral_formation_energy_as_first_relaxed_in_hse06_ev": {"mean": 4.3, "standard_deviation": 0.53, "sites": 12}, "neutral_formation_energy_as_first_relaxed_in_r2scan_ev": {"mean": 4.4, "standard_deviation": 0.54, "sites": 12}, "states_in_hse06": [{"charge": "+2", "sites_by_where_its_carriers_lie": {"on or beside the defect": 7, "some trapped elsewhere in the film": 4, "bound, but perhaps away from the defect": 1}, "sites_where_it_is_the_lowest_of_the_charges_tried_somewhere_in_the_gap": 5, "sites_where_the_lowest_charge_is_unknown_as_one_has_no_energy": 1, "sites_by_unpaired_electrons": {"1": 12}, "sites_by_element_with_most_spin": {"Si": 6, "N": 6}, "formation_energy_in_hse06_ev": null, "formation_energy_in_r2scan_ev": null}, {"charge": "+1", "sites_by_where_its_carriers_lie": {"on or beside the defect": 12}, "sites_where_it_is_the_lowest_of_the_charges_tried_somewhere_in_the_gap": 11, "sites_where_the_lowest_charge_is_unknown_as_one_has_no_energy": 1, "sites_by_unpaired_electrons": {"0": 12}, "formation_energy_in_hse06_ev": {"mean": 1.1, "standard_deviation": 0.73, "sites": 12}, "formation_energy_in_r2scan_ev": {"mean": 1.91, "standard_deviation": 0.74, "sites": 12}}, {"charge": "0", "sites_by_where_its_carriers_lie": {"on or beside the defect": 11, "some trapped elsewhere in the film": 1}, "sites_where_it_is_the_lowest_of_the_charges_tried_somewhere_in_the_gap": 9, "sites_where_the_lowest_charge_is_unknown_as_one_has_no_energy": 1, "sites_by_unpaired_electrons": {"1": 12}, "sites_by_element_with_most_spin": {"Si": 12}, "formation_energy_in_hse06_ev": {"mean": 3.82, "standard_deviation": 0.54, "sites": 12}, "formation_energy_in_r2scan_ev": {"mean": 3.87, "standard_deviation": 0.52, "sites": 12}}, {"charge": "−1", "sites_by_where_its_carriers_lie": {"on or beside the defect": 12}, "sites_where_it_is_the_lowest_of_the_charges_tried_somewhere_in_the_gap": 11, "sites_where_the_lowest_charge_is_unknown_as_one_has_no_energy": 1, "sites_by_unpaired_electrons": {"0": 12}, "formation_energy_in_hse06_ev": {"mean": 6.84, "standard_deviation": 0.65, "sites": 12}, "formation_energy_in_r2scan_ev": {"mean": 6.35, "standard_deviation": 0.65, "sites": 12}}], "film": {"cells": 6, "atoms_in_a_cell": {"N": 44, "O": 22, "Si": 44}, "atoms_of_all_its_cells_by_number_of_bonds_in_r2scan": {"N": {"2": 3, "3": 257, "4": 4}, "O": {"2": 128, "3": 4}, "Si": {"4": 259, "5": 5}}, "density_in_r2scan_rvv10_g_per_cm3": 2.84, "static_dielectric_constant_in_r2scan": 6.31, "electronic_dielectric_constant_in_r2scan": 3.33, "gap_in_hse06_ev": 4.68, "gap_in_r2scan_ev": 3.73, "cells_found_to_trap_one_hole_stably_with_nothing_added_in_hse06": "6 of 6", "level_of_that_hole_above_valence_edge_in_hse06_ev": {"mean": 0.44, "standard_deviation": 0.3, "sites": 6}, "cells_found_to_trap_one_electron_stably_with_nothing_added_in_hse06": "6 of 6", "level_of_that_electron_above_valence_edge_in_hse06_ev": {"mean": 3.75, "standard_deviation": 0.5, "sites": 6}}, "notes_on_the_results": {"warnings": ["In Si₃N₄, in both HSE06 and r²SCAN, a longer search lowered a few sites of defects in place of N by 2 eV or more, as the network rebonded about them, so these formation energies are the least settled."]}, "run_times": ["a batch of r²SCAN relaxations in our DFT code, 249 runs (109 to 110 atoms): 11 to 2,412 s each on 16 vCPUs (AMD EPYC, Intel Xeon).", "a batch of r²SCAN single points in our DFT code, 6 runs (110 atoms): 8 to 13 s each on 16 vCPUs (AMD EPYC).", "a batch of HSE06 relaxations in our DFT code, 68 runs (2 to 110 atoms): 13 to 1,113 s each on 16 vCPUs (AMD EPYC).", "a batch of HSE06 single points in our DFT code, 18 runs (109 to 110 atoms): 23 to 713 s each on 16 vCPUs (AMD EPYC).", "a further r²SCAN relaxation in our DFT code, 9 runs (109 atoms): 29 to 163 s each on 16 vCPUs (AMD EPYC, Intel Xeon).", "a further HSE06 relaxation in our DFT code, 7 runs: 120 to 347 s each on 16 vCPUs (AMD EPYC, Intel Xeon).", "a further r²SCAN relaxation in our DFT code, 2 runs (109 atoms): 39 to 129 s each on 5 vCPUs (Intel Xeon).", "a further r²SCAN relaxation in our DFT code (109 atoms): 39 s on 6 vCPUs (Intel Xeon).", "a further r²SCAN relaxation in our DFT code, 20 runs (109 atoms): 47 to 141 s each on 4 vCPUs (Intel Xeon).", "a further r²SCAN relaxation in our DFT code, 2 runs (109 atoms): 55 to 62 s each on 8 vCPUs (Intel Xeon).", "a further HSE06 relaxation in our DFT code, 7 runs (109 atoms): 87 to 265 s each on 8 vCPUs (Intel Xeon).", "a further HSE06 single point in our DFT code, 4 runs (109 atoms): 78 to 180 s each on 8 vCPUs (Intel Xeon)."]}